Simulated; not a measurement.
{"formula": "InGaS3", "space_group": "Cmc2_1", "property": "lattice thermal conductivity", "of": {"temperature_K": 600}, "method": {"name": "the phonons' Boltzmann equation with three-phonon, four-phonon and isotope scattering, and wave-like tunnelling between branches, on forces from r²SCAN+rVV10", "program": "The DFT code, phono3py 4.13 and FourPhonon 1.3, with our own scripts for the force constants", "known_error": "In our test of r²SCAN+rVV10 near 300 K on 14 crystals of layers or chains, and none of molecules, it was typically a factor of 1.4 from the measured value, and mostly too high."}, "notes": ["The crystal is taken as perfectly ordered, and any mixing of its elements on one kind of site, as in a solid solution, would usually lower the conductivity, and greatly if their masses differ widely.", "The conductivity is a mean over directions, for the perfect lattice as it is at 0 K, whether or not that survives to this temperature.", "The force constants were fitted to the forces in 142 randomly displaced supercells, with Born charges found by perturbation theory with r²SCAN.", "Across weak bonds the value is the least sure: in three layered crystals, other random supercells moved it by 11 to 24%, and the ratio of the best direction to the worst by up to 37%.", "The strongest bonds set the cubic forces' share, which says little of a loosely held atom.", "The carriers' medians are weighted by the heat that each mode carries, and that of the free path needn't be the product of the other two. These medians follow whichever modes still carry the heat, so more scattering can raise them.", "The carriers' speed along a direction is only its part that way, and the figures that name no direction are of the mean.", "Branches are counted from the lowest at each wavevector.", "The phonons' mesh has 918 wavevectors, and a listed mode's share of the heat is that of all its equivalent wavevectors together. The modes nearest Γ also stand for the longer waves that the mesh misses, so their shares, and those of the lowest frequencies, depend on the mesh.", "Tunnelling between branches is in the conductivity, and is left out of the shares of the heat and of the medians.", "The grains' walls are taken to scatter every phonon. The values by axis within one grain have the bulk crystal's tunnelling.", "An element's sites are numbered in the order in which the structure lists them.", "Wavevectors q are in the reciprocal axes of the conventional cell. After ≡ comes the shortest equivalent one.", "The remaining notes are on the crystal's structure and ground state.", "The gap in r²SCAN+rVV10 is typically 20 to 30% too narrow, by our tests."], "caution": "Some of these results are doubtful; see the notes after them.", "values": {"conductivity_W_per_m_K": 2.7, "conductivity_by_axis_W_per_m_K": {"a": 3.9, "b": 0.76, "c": 3.4}, "isotopically_pure_conductivity_W_per_m_K": 2.7, "conductivity_in_100_nm_grains_W_per_m_K": 1.7, "conductivity_by_axis_within_one_100_nm_grain_W_per_m_K": {"a": 2.7, "b": 0.45, "c": 2.0}, "frequency_below_which_heat_is_carried_in_100_nm_grains_cm-1": {"50%": 43, "90%": 117}, "percent_of_heat_by_the_lowest_three_branches_in_100_nm_grains": 70, "lattice_thermal_diffusivity_mm2_per_s": 1.5, "isochoric_heat_capacity_MJ_per_m3_K": 1.81, "heat_carriers": {"median_free_path_nm": 51, "median_speed_km_per_s": 2.4, "median_lifetime_ps": 18, "percent_of_heat_capacity_that_carries_half_the_heat": 0.48}, "heat_carriers_along_the_best_direction": {"median_speed_km_per_s": 2.0, "median_lifetime_ps": 12, "percent_of_heat_capacity_that_carries_half_the_heat": 0.48}, "heat_carriers_along_the_worst_direction": {"median_speed_km_per_s": 1.6, "median_lifetime_ps": 42, "percent_of_heat_capacity_that_carries_half_the_heat": 0.05}, "frequency_below_which_heat_is_carried_cm-1": {"50%": 33, "90%": 103}, "percent_of_heat_by_frequency_cm-1": {"0 to 20": 18, "20 to 40": 42, "40 to 60": 20, "60 to 80": 5, "80 to 100": 3, "100 to 120": 6, "120 to 140": 2, "over 140": 4}, "percent_of_heat_by_branch": {"1": 25, "2": 29, "3": 26, "4": 4, "5": 2, "6": 1, "7 to 30": 12}, "modes_that_carry_the_most_heat": [{"branch": 3, "at": "q = (0, 1/3, 1/9)", "equivalent_wavevectors": 4, "frequency_cm-1": 33, "speed_km_per_s": 5.0, "lifetime_ps": 34, "percent_of_heat": 4.7}, {"branch": 3, "at": "q = (0, 0, 1/9)", "equivalent_wavevectors": 2, "frequency_cm-1": 33, "speed_km_per_s": 5.2, "lifetime_ps": 40, "percent_of_heat": 3.6}, {"branch": 2, "at": "q = (1/17, 1/3, 1/9)", "equivalent_wavevectors": 8, "frequency_cm-1": 27, "speed_km_per_s": 3.0, "lifetime_ps": 40, "percent_of_heat": 3.3}, {"branch": 3, "at": "q = (1/17, 0, 0)", "equivalent_wavevectors": 2, "frequency_cm-1": 28, "speed_km_per_s": 5.0, "lifetime_ps": 40, "percent_of_heat": 2.8}, {"branch": 3, "at": "q = (1/17, 1/3, 0)", "equivalent_wavevectors": 4, "frequency_cm-1": 31, "speed_km_per_s": 4.4, "lifetime_ps": 26, "percent_of_heat": 2.7}, {"branch": 3, "at": "q = (1/17, 1/3, 1/9)", "equivalent_wavevectors": 8, "frequency_cm-1": 40, "speed_km_per_s": 4.2, "lifetime_ps": 16, "percent_of_heat": 2.6}, {"branch": 1, "at": "q = (1/17, 1/3, 0)", "equivalent_wavevectors": 4, "frequency_cm-1": 15, "speed_km_per_s": 2.6, "lifetime_ps": 71, "percent_of_heat": 2.5}, {"branch": 2, "at": "q = (1/17, 0, 0)", "equivalent_wavevectors": 2, "frequency_cm-1": 14, "speed_km_per_s": 2.9, "lifetime_ps": 98, "percent_of_heat": 2.2}], "heat_capacity_weighted_anharmonic_linewidth_percent_of_frequency": 4.5, "cubic_forces_at_classical_thermal_displacements_percent_of_harmonic": 26, "four_phonon_percent_of_heat_carrying_phonons_scattering": 10, "tunnelling_percent_of_conductivity": 6}, "structure": {"cell": {"a": 3.763, "b": 19.235, "c": 6.157}, "sites": [["In", "4a", 0, 0.1667, 0], ["Ga", "4a", 0, 0.3856, 0.0555], ["S", "4a", 0, 0.0646, 0.7064], ["S", "4a", 0, 0.2797, 0.2402], ["S", "4a", 0, 0.3969, 0.6948]], "relaxed_in": "r²SCAN+rVV10", "starting_structure": "a calculated one from the Materials Project"}, "ground_state": {"method": "r²SCAN+rVV10", "program": "dft", "energy_above_hull_meV_per_atom": 0, "magnetic_order": "none"}, "notes_on_the_results": {"notes": ["The conductivity would be 11% higher without four-phonon scattering, and 3% lower in the relaxation-time approximation.", "Our own correction for the longest sound waves, which phono3py's mesh samples poorly, gives 14% of the conductivity.", "Tunnelling isn't calculated again for the mean values without four-phonon scattering, with one isotope of each element and in grains, but is held at 0.16 W/(m K).", "By the fitted force constants, the lowest optical mode at Γ is 43 cm⁻¹, moving the atoms mostly along a, with 54% of its kinetic energy on In, 26% on S (12% on S3) and 21% on Ga; and the lowest mode of the waves that double the cell, at the zone-boundary point q = (1, 0, 0) ≡ (0, 1, 0), is 11 cm⁻¹, moving the atoms mostly along c, with 42% of its kinetic energy on In, 34% on S (12% on S2 and 11% on S3) and 24% on Ga. Under 40 cm⁻¹ the fit can be off by tens of cm⁻¹, and can hide a weak instability.", "At 600 K its phonons are strongly damped. Heat then also shifts their frequencies, which is left out, and can change the value by a third or more.", "In its harmonic spectrum, by frozen waves, a mode at Γ or on the zone's boundary is too soft, beside the calculation's noise, to be sure of its frequency or that it's real."]}, "run_times": {"this_property": ["Drawing of randomly displaced supercells: 1 s on 4 vCPUs (AMD EPYC).", "r²SCAN+rVV10 single point, 146 runs: from 6 s (40 atoms, 2×2×2 k-mesh) to 24 s (50 atoms, 24 k-points) on 16 vCPUs (AMD EPYC), summing to 27 min.", "r²SCAN DFPT permittivity and Born charges with their ground state (10 atoms, 60 k-points, further k-points of its own for the field's response): 32 s on 4 vCPUs (AMD EPYC 9R45).", "phono3py and FourPhonon, phonon Boltzmann transport with three-phonon scattering and randomly sampled four-phonon processes, after a fit of force constants to given forces (10 atoms, 918 three-phonon q-points): 4.6 min on 16 vCPUs (AMD EPYC).", "Together these used 8.5 vCPU-hours."]}}